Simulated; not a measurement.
{"formula": "CuAl5S8", "space_group": "F-43m", "property": "dielectric response", "method": {"name": "r²SCAN perturbation theory, at 0 K", "program": "dft", "known_error": "In our tests against measurements, in r²SCAN, electronic permittivities over 5, in transition metals' compounds, were typically 16% too high (12 crystals), and static ones under 20 in those compounds were 13% off (10, mostly measured at room temperature)."}, "notes": ["Our six compounds of Cu had electronic permittivities 15 to 38% too high.", "The indices and the reflectance, at normal incidence, hold well below the gap and above the vibrations, and the polarisability is by Clausius and Mossotti's relation.", "Tensors have x along a and y in the plane of a and b, and a Born tensor is that of the atom at its site's listed position, with a row for each direction of the field. An element's sites are numbered in the structure's order.", "The listed frequencies are harmonic, at Γ and transverse, with each degenerate set given once. Stability away from Γ wasn't calculated.", "The static permittivity is for a cell that keeps its shape, so it leaves out any part from a piezoelectric strain.", "The remaining notes are on the crystal's structure and ground state.", "r²SCAN puts Cu's and Ag's filled d levels too high, so such a compound's gap is typically 0.6 to 1.1 eV too narrow, and can close."], "caution": "Some of these results are doubtful; see the notes after them.", "structure": {"cell": {"a": 9.956}, "sites": [["Cu", "4a", 0, 0, 0], ["Al", "4c", 0.25, 0.25, 0.25], ["Al", "16e", 0.6317, 0.6317, 0.6317], ["S", "16e", 0.3832, 0.3832, 0.3832], ["S", "16e", 0.8683, 0.8683, 0.8683]], "relaxed_in": "r²SCAN", "starting_structure": "a calculated one from the Materials Project"}, "values": {"static_permittivity": 10.6, "electronic_permittivity": 6.12, "ionic_permittivity": 4.5, "refractive_index": 2.47, "principal_refractive_indices": [2.474, 2.474, 2.474], "birefringence": 0.0, "reflectance_below_the_gap": 0.18, "electronic_polarisability_Å3_per_formula_unit": 37.1, "static_permittivity_tensor": [[10.6, 0, 0], [0, 10.6, 0], [0, 0, 10.6]], "electronic_permittivity_tensor": [[6.12, 0, 0], [0, 6.12, 0], [0, 0, 6.12]], "born_charges_e": [{"site": "Cu", "mean": 0.47}, {"site": "Al1", "mean": 3.1}, {"site": "Al2", "mean": 3.07, "tensor": [[3.07, 0.26, 0.26], [0.26, 3.07, 0.26], [0.26, 0.26, 3.07]]}, {"site": "S1", "mean": -2.14, "tensor": [[-2.14, -0.35, -0.35], [-0.35, -2.14, -0.35], [-0.35, -0.35, -2.14]]}, {"site": "S2", "mean": -1.83, "tensor": [[-1.83, 0.03, 0.03], [0.03, -1.83, 0.03], [0.03, 0.03, -1.83]]}], "infrared_active_frequencies_cm-1": [121, 177, 265, 323, 351, 390, 459], "permittivity_that_each_adds": [0.03, 0.06, 0.33, 1.34, 1.03, 1.59, 0.11], "other_optical_frequencies_cm-1": [135, 189, 207, 232, 319, 350, 381, 399, 456], "highest_polar_longitudinal_frequency_cm-1": 486}, "ground_state": {"method": "r²SCAN", "program": "dft", "energy_above_hull_meV_per_atom": 0, "magnetic_order": "none"}, "notes_on_the_results": {"notes": ["The k-mesh may be coarse for the vibrations. It wasn't refined further, since a small error in their forces would change the static permittivity by under 4%.", "Of the 4.50 that the ions add to the mean permittivity, 1.59 comes from the vibration at 390 cm⁻¹ (kinetic energy 53% Al and 46% S), 1.34 from that at 323 cm⁻¹ (60% S and 38% Al) and 1.03 from that at 351 cm⁻¹ (67% S and 33% Al). The lowest vibration that adds 0.1 or more is at 265 cm⁻¹ (70% S, 19% Al and 11% Cu), and adds 0.33. The polar vibrations' mean frequency, weighted by what each adds and taken over inverse squares, is 345 cm⁻¹. That leaves out those under 265 cm⁻¹, which together add only 0.10.", "The lowest optical vibration's kinetic energy is 72% Cu and 20% S, and the highest one's 72% Al and 28% S."]}, "run_times": {"this_property": ["r²SCAN DFPT Γ-point phonons, permittivity and Born charges with their ground state (14 atoms, 4×4×4 k-mesh, further k-points of its own for the field's response): 27 s on 16 vCPUs (AMD EPYC)."]}}